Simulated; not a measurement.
{"material": "Na(110) on ThO₂(111) (fluorite structure)", "family": "metal films on oxides and halides", "design": {"metal": "Na(110)", "substrate": "ThO2(111)"}, "interface": "Na(110) on ThO₂(111) (fluorite structure)", "metal_structure": "bcc", "model": "A clean film on a clean face, at 0 K. It is strained to a common cell with at least six of its atoms to a layer, and never to a smaller one or a multiple of that, even where the two lattices match, so it usually meets the face at many different sites. The work of adhesion is the work to part them, or twice the metal's surface energy if that is less. The contact angle follows from it by the Young–Dupré equation.", "method": "r²SCAN+rVV10 with PAW at 450 eV, in the DFT code. The learned potential PET-MAD searched for the face's reconstruction and the film's placing, and DFT relaxed the lowest that it found, with the ceramic's lower half held and the film's outer layers rigid. There is no dipole correction. Each material's crystal and surface energy, and an insulator's band edges, were calculated once beforehand, and aren't among this design's timed runs.", "check_against_measurements": {"summary": "The work of adhesion was compared with published wetting, mostly read at second hand (Harding 1970, Ogino 1973, Li 1992, Gladkikh 2015, and others). Nearly all is of liquid drops, whose works were divided by 0.78, the median ratio of the liquids' measured tensions to the calculated surface energies. On 46 pairs, changes were 0.73 J/m² off, against 0.84 for predicting none, but changes of substrate alone were no better than predicting none, and Fe, Co and Ni on silica came out about 1 J/m² too low. So the least change is supported only for a change of metal. A single contact angle, fitted to all pairs, does better, at 0.60. Pairs that reacted in the laboratory were left out, though some are allowed here, such as Ti on MgO. The angle was not scored, and the height and the barrier are unchecked. Three pairs that were found later, on Y₂O₃ and BaTiO₃, were missed by 0.4 to 0.6 J/m², and leave those figures nearly as they are. Only 16 of the listed crystals were compared, so the rest are unchecked, as are films of Sb, Bi and compounds.", "properties": {"work of adhesion": {"bar": "missed, with an error in a change of 0.73 J/m² where at most 0.45 was allowed, and 73% of signs right where 80% were needed", "least_change_taken_as_resolved": "0.8 J/m²"}}, "failed": {"a work of adhesion's change between two substrates": "an error in a change of 0.68 J/m², against a bar of 0.45 and 0.60 for predicting no change"}}, "caution": "Some of these results are doubtful; see the notes after them.", "work_of_adhesion_J_per_m2": 0.47, "work_to_part_J_per_m2": 0.47, "work_to_part_before_sides_relax_J_per_m2": 0.53, "work_to_part_by_PET_MAD_J_per_m2": 0.41, "given_back_as_sides_relax_J_per_m2": {"film": 0.05, "ceramic": 0.01}, "contact_angle_degrees": 38, "metal_surface_energy_J_per_m2": 0.26, "ceramic_surface_energy_mean_of_both_faces_J_per_m2": 1.17, "first_layer_above_highest_ceramic_atom_angstrom": 2.48, "first_layer_to_nearest_ceramic_atom": {"Na–O": {"least_angstrom": 2.41, "mean_angstrom": 2.57, "film_atoms": 11, "film_atoms_near_the_least": 10, "near_means_within_angstrom": 0.35}, "Na–Th": {"least_angstrom": 3.58, "mean_angstrom": 3.86, "film_atoms": 11, "film_atoms_near_the_least": 10, "near_means_within_angstrom": 0.35}}, "in_the_top_angstrom_of_a_cell_of_the_bare_face": "1 O and 1 Th", "area_angstrom2": 135.2, "film_principal_strains": [0.0005, -0.0197], "angle_as_laid_between_film_shortest_in_plane_bond_and_face_shortest_repeat_degrees": 0.0, "k_mesh": [4, 2, 1], "electron_barrier_with_HSE06_edges_eV": 1.23, "ceramic_HSE06_gap_on_its_mesh_eV": 6.26, "barrier_range_over_the_middle_atoms_eV": 0.16, "barrier_definition": "The bulk's HSE06 conduction edge, lined up on the electrostatic potential at the slab's middle atoms, less the slab's r²SCAN+rVV10 Fermi level. The range is the span of those atoms' line-ups. That span is between single sites of a thin, relaxed slab, and isn't the mean's error. In 173 test designs the innermost atoms alone moved the mean by at most about 0.25 eV.", "bulk_HSE06_and_r2SCAN_edges_seconds_on_16_CPUs": 8, "structure_relaxed_by_PET_MAD": {"cell_angstrom": [[5.926, 3.421, 0.0], [-9.876, 17.106, 0.0], [0.0, 0.0, 30.408]], "elements": ["O", "O", "O", "O", "O", "O", "O", "O", "O", "O", "Th", "Th", "Th", "Th", "Th", "Th", "Th", "Th", "Th", "Th", "O", "O", "O", "O", "O", "O", "O", "O", "O", "O", "O", "O", "O", "O", "O", "O", "O", "O", "O", "O", "Th", "Th", "Th", "Th", "Th", "Th", "Th", "Th", "Th", "Th", "O", "O", "O", "O", "O", "O", "O", "O", "O", "O", "O", "O", "O", "O", "O", "O", "O", "O", "O", "O", "Th", "Th", "Th", "Th", "Th", "Th", "Th", "Th", "Th", "Th", "O", "O", "O", "O", "O", "O", "O", "O", "O", "O", "Na", "Na", "Na", "Na", "Na", "Na", "Na", "Na", "Na", "Na", "Na", "Na", "Na", "Na", "Na", "Na", "Na", "Na", "Na", "Na", "Na", "Na", "Na", "Na", "Na", "Na", "Na", "Na", "Na", "Na", "Na", "Na", "Na", "Na", "Na", "Na", "Na", "Na", "Na", "Na", "Na", "Na", "Na", "Na"], "positions_angstrom": [[-3.952, 15.966, 5.5], [-7.902, 15.966, 5.5], [-1.977, 12.545, 5.5], [-5.927, 12.545, 5.5], [-0.001, 9.124, 5.5], [-3.952, 9.124, 5.5], [1.974, 5.703, 5.5], [-1.977, 5.703, 5.5], [3.949, 2.282, 5.5], [-0.001, 2.282, 5.5], [-5.928, 14.827, 6.263], [-3.953, 18.248, 6.263], [-3.953, 11.405, 6.263], [-1.977, 14.827, 6.263], [-1.977, 7.984, 6.263], [-0.002, 11.405, 6.263], [-0.002, 4.563, 6.263], [1.973, 7.984, 6.263], [1.973, 1.142, 6.263], [3.948, 4.563, 6.263], [-1.977, 17.106, 7.082], [-5.927, 17.106, 7.082], [-0.001, 13.685, 7.082], [-3.952, 13.685, 7.082], [1.974, 10.264, 7.082], [-1.977, 10.264, 7.082], [3.949, 6.842, 7.082], [-0.001, 6.842, 7.082], [5.924, 3.421, 7.082], [1.974, 3.421, 7.082], [-5.926, 14.825, 8.637], [-3.951, 18.246, 8.637], [-3.951, 11.404, 8.637], [-1.975, 14.825, 8.637], [-1.975, 7.982, 8.637], [-0.0, 11.404, 8.637], [-0.0, 4.561, 8.637], [1.975, 7.982, 8.637], [-7.901, 18.246, 8.637], [3.95, 4.561, 8.637], [-7.901, 13.685, 9.46], [-5.926, 17.106, 9.46], [-5.926, 10.264, 9.46], [-3.95, 13.685, 9.46], [-3.95, 6.842, 9.46], [-1.975, 10.264, 9.46], [-1.975, 3.421, 9.46], [-0.0, 6.842, 9.46], [0.0, 0.0, 9.46], [1.975, 3.421, 9.46], [-3.954, 15.969, 10.326], [-7.905, 15.968, 10.325], [-1.975, 12.551, 10.321], [-5.929, 12.549, 10.325], [0.01, 9.125, 10.333], [-3.949, 9.12, 10.335], [1.97, 5.7, 10.322], [-1.981, 5.698, 10.337], [-5.933, 19.388, 10.327], [-0.009, 2.278, 10.326], [-7.908, 13.689, 11.881], [-5.936, 17.102, 11.881], [-5.923, 10.276, 11.88], [-3.954, 13.691, 11.879], [-3.933, 6.845, 11.909], [-1.969, 10.281, 11.876], [-1.992, 3.418, 11.886], [-0.022, 6.831, 11.884], [-0.012, -0.008, 11.88], [1.952, 3.411, 11.88], [-3.958, 15.967, 12.67], [-7.912, 15.963, 12.669], [-1.967, 12.556, 12.666], [-5.927, 12.552, 12.668], [0.013, 9.132, 12.676], [-3.933, 9.141, 12.684], [1.96, 5.688, 12.656], [-1.978, 5.699, 12.69], [3.936, 2.27, 12.668], [-0.02, 2.266, 12.667], [-5.937, 14.83, 13.512], [-3.969, 18.244, 13.512], [-3.949, 11.422, 13.514], [-1.981, 14.841, 13.509], [-1.949, 8.046, 13.541], [-0.003, 11.436, 13.514], [-0.037, 4.549, 13.523], [1.938, 7.93, 13.526], [1.954, 1.131, 13.51], [3.928, 4.542, 13.504], [-4.201, 24.809, 15.903], [-6.05, 21.505, 15.885], [-2.073, 21.597, 15.888], [-7.213, 26.909, 16.63], [-8.386, 24.321, 15.862], [-9.825, 28.902, 15.882], [-11.524, 25.885, 15.878], [-11.838, 32.034, 15.888], [-7.869, 32.14, 15.888], [-13.881, 35.333, 15.893], [-9.892, 35.384, 15.893], [-2.445, 24.193, 18.892], [-4.289, 21.105, 18.911], [-6.128, 17.973, 18.907], [-4.778, 26.951, 18.98], [-6.645, 23.907, 18.922], [-7.454, 29.743, 18.94], [-9.371, 26.648, 19.052], [-9.732, 32.564, 18.906], [-11.597, 29.45, 18.898], [-11.94, 35.388, 18.915], [-13.8, 32.27, 18.908], [-4.696, 24.008, 21.932], [-6.492, 20.898, 21.932], [-2.361, 21.208, 21.932], [-7.03, 26.807, 21.932], [-8.826, 23.697, 21.932], [-9.365, 29.606, 21.932], [-11.16, 26.496, 21.932], [-11.699, 32.405, 21.932], [-7.569, 32.716, 21.932], [-14.033, 35.204, 21.932], [-9.903, 35.516, 21.932], [-2.631, 24.163, 24.908], [-4.426, 21.053, 24.908], [-6.222, 17.943, 24.908], [-4.965, 26.962, 24.908], [-6.761, 23.852, 24.908], [-7.3, 29.762, 24.908], [-9.095, 26.651, 24.908], [-9.634, 32.561, 24.908], [-11.43, 29.451, 24.908], [-11.968, 35.36, 24.908], [-13.764, 32.25, 24.908]]}, "structure_relaxed_by_DFT": {"cell_angstrom": [[5.926, 3.421, 0.0], [-9.876, 17.106, 0.0], [0.0, 0.0, 30.408]], "elements": ["O", "O", "O", "O", "O", "O", "O", "O", "O", "O", "Th", "Th", "Th", "Th", "Th", "Th", "Th", "Th", "Th", "Th", "O", "O", "O", "O", "O", "O", "O", "O", "O", "O", "O", "O", "O", "O", "O", "O", "O", "O", "O", "O", "Th", "Th", "Th", "Th", "Th", "Th", "Th", "Th", "Th", "Th", "O", "O", "O", "O", "O", "O", "O", "O", "O", "O", "O", "O", "O", "O", "O", "O", "O", "O", "O", "O", "Th", "Th", "Th", "Th", "Th", "Th", "Th", "Th", "Th", "Th", "O", "O", "O", "O", "O", "O", "O", "O", "O", "O", "Na", "Na", "Na", "Na", "Na", "Na", "Na", "Na", "Na", "Na", "Na", "Na", "Na", "Na", "Na", "Na", "Na", "Na", "Na", "Na", "Na", "Na", "Na", "Na", "Na", "Na", "Na", "Na", "Na", "Na", "Na", "Na", "Na", "Na", "Na", "Na", "Na", "Na", "Na", "Na", "Na", "Na", "Na", "Na"], "positions_angstrom": [[-3.952, 15.966, 5.5], [-7.902, 15.966, 5.5], [-1.977, 12.545, 5.5], [-5.927, 12.545, 5.5], [-0.001, 9.124, 5.5], [-3.952, 9.124, 5.5], [1.974, 5.703, 5.5], [-1.977, 5.703, 5.5], [3.949, 2.282, 5.5], [-0.001, 2.282, 5.5], [-5.928, 14.827, 6.263], [-3.953, 18.248, 6.263], [-3.953, 11.405, 6.263], [-1.977, 14.827, 6.263], [-1.977, 7.984, 6.263], [-0.002, 11.405, 6.263], [-0.002, 4.563, 6.263], [1.973, 7.984, 6.263], [1.973, 1.142, 6.263], [3.948, 4.563, 6.263], [-1.977, 17.106, 7.082], [-5.927, 17.106, 7.082], [-0.001, 13.685, 7.082], [-3.952, 13.685, 7.082], [1.974, 10.264, 7.082], [-1.977, 10.264, 7.082], [3.949, 6.842, 7.082], [-0.001, 6.842, 7.082], [5.924, 3.421, 7.082], [1.974, 3.421, 7.082], [-5.926, 14.825, 8.637], [-3.951, 18.246, 8.637], [-3.951, 11.404, 8.637], [-1.975, 14.825, 8.637], [-1.975, 7.982, 8.637], [-0.0, 11.404, 8.637], [-0.0, 4.561, 8.637], [1.975, 7.982, 8.637], [-7.901, 18.246, 8.637], [3.95, 4.561, 8.637], [-7.901, 13.685, 9.46], [-5.926, 17.106, 9.46], [-5.926, 10.264, 9.46], [-3.95, 13.685, 9.46], [-3.95, 6.842, 9.46], [-1.975, 10.264, 9.46], [-1.975, 3.421, 9.46], [0.0, 6.842, 9.46], [0.0, 0.0, 9.46], [1.975, 3.421, 9.46], [-3.951, 15.968, 10.286], [-7.901, 15.966, 10.286], [-1.973, 12.551, 10.283], [-5.926, 12.549, 10.284], [0.008, 9.124, 10.286], [-3.949, 9.12, 10.287], [1.973, 5.699, 10.282], [-1.98, 5.698, 10.29], [-5.927, 19.385, 10.286], [-0.004, 2.277, 10.284], [-7.901, 13.688, 11.853], [-5.928, 17.104, 11.853], [-5.92, 10.28, 11.85], [-3.951, 13.692, 11.853], [-3.93, 6.844, 11.874], [-1.971, 10.282, 11.843], [-1.979, 3.418, 11.855], [-0.017, 6.829, 11.852], [-0.003, -0.008, 11.852], [1.967, 3.409, 11.848], [-3.95, 15.965, 12.668], [-7.904, 15.961, 12.668], [-1.967, 12.552, 12.666], [-5.924, 12.548, 12.666], [0.014, 9.131, 12.664], [-3.935, 9.138, 12.672], [1.968, 5.687, 12.653], [-1.976, 5.7, 12.689], [3.945, 2.271, 12.666], [-0.01, 2.269, 12.662], [-5.927, 14.83, 13.455], [-3.954, 18.243, 13.454], [-3.942, 11.417, 13.45], [-1.973, 14.838, 13.452], [-1.948, 8.043, 13.451], [0.004, 11.432, 13.433], [-0.018, 4.544, 13.449], [1.948, 7.94, 13.44], [1.969, 1.131, 13.451], [3.942, 4.544, 13.439], [-4.183, 24.858, 15.853], [-6.05, 21.581, 15.85], [-2.052, 21.623, 15.859], [-7.054, 26.875, 16.841], [-8.432, 24.449, 15.783], [-9.776, 28.796, 15.835], [-11.569, 25.874, 15.813], [-11.838, 31.998, 15.86], [-7.881, 32.069, 15.864], [-13.871, 35.346, 15.867], [-9.888, 35.376, 15.868], [-2.426, 24.146, 18.794], [-4.299, 21.077, 18.837], [-6.12, 17.953, 18.848], [-4.632, 26.92, 18.981], [-6.646, 23.902, 18.855], [-7.437, 29.755, 18.896], [-9.465, 26.686, 18.997], [-9.715, 32.603, 18.841], [-11.583, 29.507, 18.795], [-11.932, 35.401, 18.853], [-13.789, 32.304, 18.847], [-4.695, 24.008, 21.882], [-6.491, 20.898, 21.882], [-2.361, 21.209, 21.882], [-7.03, 26.808, 21.882], [-8.825, 23.697, 21.882], [-9.364, 29.607, 21.882], [-11.16, 26.496, 21.882], [-11.698, 32.406, 21.882], [-7.568, 32.717, 21.882], [-14.033, 35.205, 21.882], [-9.903, 35.516, 21.882], [-2.63, 24.164, 24.858], [-4.426, 21.054, 24.858], [-6.222, 17.943, 24.858], [-4.965, 26.963, 24.858], [-6.76, 23.853, 24.858], [-7.299, 29.762, 24.858], [-9.095, 26.652, 24.858], [-9.634, 32.561, 24.858], [-11.429, 29.451, 24.858], [-11.968, 35.361, 24.858], [-13.764, 32.25, 24.858]]}, "notes_on_the_results": {"warnings": ["The first layer's atoms have moved sideways against one another by 0.7 Å in rms, so that layer has turned or rearranged under the rest of the film, and the results are for that structure. In PET-MAD this placing takes 0.41 J/m² to part, against a median of 0.40 for all 16."]}, "run_times": ["search of a film's placings with PET-MAD (134 atoms): 104 s on 16 vCPUs (AMD EPYC).", "r²SCAN+rVV10 relaxation of a slab, 5 runs (44 to 134 atoms): 29 to 562 s each on 16 vCPUs (AMD EPYC).", "r²SCAN+rVV10 levels of a slab (134 atoms): 161 s on 16 vCPUs (AMD EPYC)."]}